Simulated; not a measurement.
{"formula": "YbH2P2O7", "space_group": "C2/c", "property": "relaxed structure and formation energy", "method": {"name": "r²SCAN", "program": "our DFT code", "known_error": "On oxides and halides in our tests, it missed measured formation enthalpies by 0.07 eV per atom and volumes by 1% on average. Its competing phases and elements may have used any of our builds. Put on one zero, their energies agreed within 0.13 meV per atom in nine of ten, but about one magnetic run in fifty ended in another state."}, "notes": ["A learned potential took the relaxation's first steps, and DFT finished it. No distortion of lower symmetry was looked for, except any that an order of spins or orbitals brings, so the crystal may be unstable against one.", "The values with spin–orbit coupling rest on a further run, with no atom moved. All the others leave it out. In our tests on six compounds, our DFT code and VASP differed by 0.01 eV per atom on average in the coupling's effect on the formation energy.", "The hull is built from a list of measured and predicted phases of these elements, in the same method. Most of those were relaxed by a learned potential and then loosely by DFT, which in a few left the potential's cell as it was.", "A label such as O1 counts that element's sites, in the structure's order.", "The formation energy is relative to fcc Yb, H₂ molecules, black P (measured enthalpies usually start from red P or else from white P, which lies higher) and O₂ molecules.", "Our list of phases has no other structure of this formula, so none was compared.", "r²SCAN binds trivalent Yb too weakly, by about 0.6 eV for each Yb atom beyond its usual error, and divalent YbCl₂ by 0.4, in our tests against measurement."], "caution": "Some of these results are doubtful; see the notes after them.", "values": {"formation_energy_eV_per_atom": -2.276, "energy_above_hull_meV_per_atom": 67, "cohesive_energy_eV_per_atom": 5.06, "band_gap_eV": 0.0, "states_at_fermi_level_per_eV_per_atom": 0.08, "unenhanced_sommerfeld_coefficient_mJ_per_K2_per_mol_of_atoms": 0.19, "density_g_per_cm3": 3.97, "volume_Å3_per_atom": 12.16, "magnetic_order": "none", "formation_energy_with_spin_orbit_eV_per_atom": -2.266, "band_gap_with_spin_orbit_eV": 0.0, "states_at_fermi_level_with_spin_orbit_per_eV_per_atom": null, "dimensions_of_bonding": 3, "is_polar": false, "nearest_neighbours_Å": {"H–O": 1.01, "P–O": 1.48, "Yb–O": 2.28}, "neighbours": {"Yb": "6 O (2 at 2.28, 2 at 2.39 and 2 at 2.47 Å) [YbO₆ octahedron, angles 83 to 97°]", "H": "1 O at 1.01 Å, facing 1 O at 1.57 Å (O–H···O 176°)", "P": "4 O at 1.48 to 1.61 Å", "O1": "2 P at 1.61 Å (127° apart)", "O2 and O4": "1 P at 1.48 to 1.50 Å and 1 Yb at 2.28 to 2.39 Å", "O3": "1 H at 1.01 Å, 1 P at 1.59 Å and 1 Yb at 2.47 Å"}, "lowest_mixture_of_other_formulas": [{"formula": "YbPO4", "space_group": "I4_1/amd", "share_of_atoms": 0.467, "formation_energy_eV_per_atom": -3.079, "structure_is_from": "the Materials Project"}, {"formula": "H3PO4", "space_group": "P2_1/c", "share_of_atoms": 0.444, "formation_energy_eV_per_atom": -1.61, "structure_is_from": "the Materials Project"}, {"formula": "YbP3O9", "space_group": "R-3", "share_of_atoms": 0.072, "formation_energy_eV_per_atom": -2.632}, {"formula": "P", "space_group": "P2/c", "share_of_atoms": 0.017, "formation_energy_eV_per_atom": -0.02, "lies_below_the_elements_reference": true}], "energy_above_that_mixture_meV_per_atom": 67}, "structure": {"cell": {"a": 7.401, "b": 8.142, "c": 9.863, "beta": 100.98}, "sites": [["Yb", "4a", 0, 0, 0], ["H", "8f", 0.2153, 0.2915, 0.1527], ["P", "8f", 0.1634, 0.3874, 0.6908], ["O", "4e", 0, 0.5235, 0.25], ["O", "8f", 0.091, 0.2442, 0.6041], ["O", "8f", 0.1971, 0.1716, 0.1747], ["O", "8f", 0.2437, 0.0231, 0.8736]], "relaxed_in": "r²SCAN", "before_relaxation": {"source": "a guess, made by putting other elements into another crystal's structure, and relaxing or resizing it with learned potentials", "space_group": "C2/c", "cell": {"a": 7.432, "b": 8.095, "c": 9.84, "beta": 100.74}, "sites": [["Yb", "4a", 0, 0, 0], ["H", "8f", 0.2153, 0.292, 0.1491], ["P", "8f", 0.1648, 0.3857, 0.6934], ["O", "4e", 0, 0.5259, 0.25], ["O", "8f", 0.0987, 0.239, 0.609], ["O", "8f", 0.1989, 0.1705, 0.17], ["O", "8f", 0.2424, 0.0204, 0.8729]]}}, "notes_on_the_results": {"notes": ["The states at the Fermi level are averaged over about 0.1 eV. Its bands overlap so little that this average may be what gives it most of them, so they and the Sommerfeld coefficient are only rough.", "Through its 6 O, Yb shares corners with 6 P. Through its 4 O, P shares corners with 3 Yb and 1 P (P–O–P 127°).", "The relaxed crystal is itself among the listed phases, one built by analogy with a form of CaH₂P₂O₇.", "No moments survive from a start with parallel spins.", "Any gap is under 0.05 eV, as the valence and conduction bands touch or nearly do. They are at most 0.01 eV apart. r²SCAN puts ytterbium's filled 4f states too high, which often closes a gap. In that functional the crystal's electrons nearly fill whole bands, so the real one may well be a semiconductor.", "With spin–orbit coupling it has no gap, as the valence and conduction bands touch. Without it there is none, as they touch.", "No value is given for the states at the Fermi level with spin–orbit coupling, since the states vary too steeply with energy there for an average to describe them."]}, "run_times": {"relaxation_and_ground_state": ["The learned potential PET-MAD, first guess at the structure, which DFT may not use (24 atoms): 18 s on 4 vCPUs (AMD EPYC).", "Our DFT code, r²SCAN single point, 2 runs (24 atoms): 18 s (72 k-points, light settings) and 35 s (30 k-points, spin-polarised) on 4 vCPUs (Intel Xeon).", "Our DFT code, r²SCAN single point, 2 runs (24 atoms): 9 s (72 k-points, spin-polarised, light settings) and 14 s (324 k-points) on 16 vCPUs (AMD EPYC).", "Our DFT code, r²SCAN relaxation (24 atoms, 120 k-points, 9 steps): 20 s on 16 vCPUs (AMD EPYC).", "Our DFT code, r²SCAN single point with band energies, 2 runs (24 atoms, 144 k-points): 18 s (bands at 20 k-points) and 19 s (bands at 219 k-points) on 16 vCPUs (Intel Xeon).", "Our DFT code, r²SCAN single point with density of states (24 atoms, 75 k-points, 600-point k-mesh for the density of states): 21 s on 16 vCPUs (Intel Xeon).", "Our DFT code, r²SCAN+SOC single point with density of states (24 atoms, 75 k-points, 600-point k-mesh for the density of states): 6.8 min on 16 vCPUs (Intel Xeon).", "Our DFT code, r²SCAN+SOC single point with band energies (24 atoms, 75 k-points, bands at 13 k-points): 35 s on 16 vCPUs (Intel Xeon).", "Together these used 2.5 vCPU-hours."]}}